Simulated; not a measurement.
{"formula": "BiVO4", "space_group": "Cmcm", "property": "large polarons", "method": {"name": "r²SCAN, by Fröhlich's model and Feynman's solution of it, from the band masses, the Born charges and the vibrations at Γ", "program": "dft", "known_error": "In our tests on six simple semiconductors and halides, the electrons' coupling lay within 20% of the value that follows from measurements in five (listed by Devreese, arXiv:cond-mat/0004497) and was half of it in CuCl (whose measured phonon we took from memory), and holes, edges of d or f bands and compounds of Pb, Bi or Po weren't tested."}, "notes": ["Spin–orbit coupling is left out. Where an edge is made of the levels of Bi, other than s levels, it can change that carrier's mass severalfold, and the other values change with the mass.", "Masses are in electron masses, at the polar phonons' energy from each band edge, and α is the Fröhlich coupling. The model leaves out short-range forces, which can trap a carrier whatever its α.", "Here k is in the reciprocal vectors of the cell that is given.", "The remaining notes are on the crystal's structure and ground state.", "With spin–orbit coupling a gap in r²SCAN is usually too narrow, so it needn't be nearer the real one than the gap without."], "caution": "Some of these results are doubtful; see the notes after them.", "values": {"electron_frohlich_coupling": null, "electron_polaron_binding_meV": null, "electron_polaron_mass_m_e": null, "hole_frohlich_coupling": null, "hole_polaron_binding_meV": null, "hole_polaron_mass_m_e": null, "mean_longitudinal_polar_phonon_meV": null}, "structure": {"cell": {"a": 5.887, "b": 8.804, "c": 7.422}, "sites": [["Bi", "4a", 0, 0, 0], ["V", "4c", 0, 0.3647, 0.25], ["O", "8f", 0, 0.2579, 0.0636], ["O", "8g", 0.2492, 0.4749, 0.25]], "relaxed_in": "r²SCAN", "starting_structure": "a calculated one from the Alexandria database"}, "ground_state": {"method": "r²SCAN", "program": "dft", "energy_above_hull_meV_per_atom": 55, "magnetic_order": "none"}, "notes_on_the_results": {"notes": ["A vibration at Γ is imaginary, at 153i cm⁻¹, so the crystal would distort. That vibration's kinetic energy is 100% O.", "ε∞ is 4.80. What follows is for the undistorted crystal, and leaves out any vibration that stays imaginary with the long wave's own field. By the others, 1/ε∞ − 1/ε₀, as a mean over directions, is 0.197. The longitudinal polar modes that screen most lie between 11 and 113 meV. One mean stands for them only roughly. Of all this, only ε∞ counts as a value.", "Electrons, at the zone-boundary point k = (0, 1, 0): the conductivity mass is 1.0, and α uses ⟨√m⟩² = 1.2. Summed over the polar modes, α is 4.37, and with a mean phonon of 41 meV the length √(ħ/2mω) is 9.0 Å. The polaron is bound by 189 meV, and its mass is 4.2. With the band's anisotropy, the coupling is taken to add to the polaron's mass as α = 5.05 would in a round band. By direction and band, the masses run from about 0.59 to 3.0 or more, so one mass stands for them only roughly. Another valley at Γ, 0.15 eV further from the gap, is left out. None of these numbers for the electrons counts as a value, since the crystal would distort.", "Holes, at Γ: the conductivity mass is 1.8, and α uses ⟨√m⟩² = 2.1. Summed over the polar modes, α is 5.92, and with a mean phonon of 40 meV the length √(ħ/2mω) is 6.7 Å. The polaron is bound by 265 meV, and its mass is 34. With the band's anisotropy, the coupling is taken to add to the polaron's mass as α = 7.34 would in a round band. By direction and band, the masses run from about 0.87 to 5.3 or more, so one mass stands for them only roughly. The polaron's binding and mass are unsure, since so strongly coupled a carrier may well trap itself and hop, which a large polaron's model doesn't describe. None of these numbers for the holes counts as a value, since the crystal would distort.", "The remaining notes are on the crystal's structure and ground state.", "The crystal lies 55 meV per atom above another structure of this formula, one from the Materials Project in space group I4_1/a.", "Without spin–orbit coupling, a wide gap in r²SCAN of an oxide of Bi is typically within about 10% of the measured edge of absorption."]}, "run_times": {"this_property": ["r²SCAN DFPT Γ-point phonons, permittivity and Born charges with their ground state (12 atoms, 96 k-points, further k-points of its own for the field's response): 30 s on 16 vCPUs (AMD EPYC).", "r²SCAN single point with band energies, 4 runs (12 atoms, 48 k-points): from 5 s (bands at 4 k-points) to 11 s (bands at 56 k-points) on 4 vCPUs (AMD EPYC), summing to 31 s.", "Together these used 10 vCPU-minutes."]}}